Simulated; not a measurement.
{"material": "amorphous Si₆₇Sr₂₀Al₁₃ oxide", "family": "silicate glasses and oxynitrides", "design": {"base": "Si", "second": "Al", "second_percent": 13, "third": "Sr", "third_percent": 20, "fourth": null, "fourth_percent": 0, "nitrogen": 0}, "nominal_atomic_percent": {"Al": 4.75, "O": 63.44, "Si": 24.5, "Sr": 7.31}, "method": "One cell of this glass, which learned potentials quenched from the melt and DFT then relaxed. One cell's values scatter about the glass's. Springs kept the hot anions from pairing. So fast a quench leaves more disorder than a real glass has, and the composition may really crystallise or unmix. VASP then calculated the cells in r²SCAN+rVV10 at one k-point, without spin. A cell counts as relaxed if no force is over 0.15 eV/Å. A learned potential proposes how the ions follow a strain or a field, and directions in which it slides are pinned. That can leave one cell's modulus a fifth too high. The moduli are Voigt's averages, an upper bound. Neighbours are counted within 1.32 times the cation's usual distance to its three nearest anions, and their means are over the cations. The mean bond length averages each kind of bond's median. The formation energy is from the elements' crystals and molecules, whose runs had their own cutoff and k-meshes, with no correction. The electrons' responses are plain r²SCAN's. The spectrum is of independent electrons on a finer mesh, with the empty bands raised by HSE06's shift. Tauc's line is fitted where α is 30,000 to 200,000 per cm, and no gap is given where it ends well below the cells' lowest transitions. The index is at 633 nm, from ε∞ in a finite field, with that spectrum's dispersion.", "check_against_measurements": {"summary": "Against measurements on dense films and bulk glasses of oxides and oxynitrides, this method's mean error, and its root-mean-square error in a change, were: density 1% low and 5% (45 cases); Young's modulus 18% low and 21% (29 cases); index 1% high and 3% (34 cases); dielectric constant κ 3% low and 37% (76 cases); Tauc gap 13% low and 23% (31 cases, and 1 with no value). Over amorphous materials of all sorts, they were 1% high and 2% for 50 bond lengths, and 1% high and 13% for 53 coordination numbers. No formation energy or thermal conductivity was compared.", "properties": {"density": {"bar": "met", "least_change_taken_as_resolved": "12%"}, "Young's modulus": {"bar": "missed, with an error in a change of 21% (23% among films), against a bar of 11% and 64% for predicting no change", "least_change_taken_as_resolved": "26%"}, "refractive index": {"bar": "missed, with an error in a change of 4.1% among films, against a bar of 3.5% and 19% for predicting no change", "least_change_taken_as_resolved": "7%"}, "dielectric constant κ": {"bar": "missed, with an error in a change of 37% (45% among films), against a bar of 15% and 90% for predicting no change", "least_change_taken_as_resolved": "57%"}, "Tauc gap": {"bar": "missed, with an error in a change of 23%, against a bar of 9% and 39% for predicting no change", "least_change_taken_as_resolved": "26%"}, "mean bond length": {"bar": "missed, with an error in a change of 2.7% among films, against a bar of 2% and 22% for predicting no change", "least_change_taken_as_resolved": "4%"}, "mean coordination number": {"bar": "missed, with an error in a change of 13% (15% among films), against a bar of 10% and 69% for predicting no change", "least_change_taken_as_resolved": "17%"}}}, "atoms_in_the_cell": {"Al": 4, "O": 64, "Si": 25, "Sr": 8}, "density_g_per_cm3": 2.923, "youngs_modulus_gpa": 71.59, "mean_coordination": 4.73, "mean_bond_length_angstrom": 1.977, "formation_energy_ev_per_atom": -3.107, "static_dielectric_constant": 6.965, "refractive_index": 1.561, "tauc_gap_ev": 6.524, "bulk_modulus_gpa": 50.465, "shear_modulus_gpa": 28.328, "electronic_dielectric_constant": 2.405, "hse06_gap_between_levels_at_gamma_ev": 5.743, "failures": [], "structure_from_the_learned_potential": {"cubic_cell_side_angstrom": 11.308, "positions_angstrom": {"Al": [[4.711, 2.58, 7.831], [6.145, 0.001, 0.159], [8.883, 4.716, 2.495], [1.369, 9.811, 9.278]], "O": [[10.508, 2.871, 7.419], [1.124, 7.882, 5.303], [7.116, 1.554, 0.961], [1.123, 3.155, 9.317], [2.585, 11.022, 9.306], [2.458, 5.775, 8.575], [9.723, 1.21, 1.576], [8.475, 1.216, 8.127], [10.386, 6.115, 5.254], [8.179, 4.543, 4.17], [3.579, 5.097, 5.545], [5.513, 10.749, 1.831], [5.08, 7.785, 0.303], [1.263, 1.278, 7.415], [9.401, 6.326, 2.273], [7.616, 7.358, 0.051], [6.594, 7.865, 7.025], [2.691, 8.384, 0.792], [6.795, 0.479, 9.891], [11.206, 7.096, 8.345], [5.237, 4.173, 8.259], [0.4, 7.54, 1.65], [10.319, 3.655, 2.629], [11.088, 9.751, 8.453], [2.199, 1.59, 11.126], [3.701, 2.536, 6.378], [11.19, 0.873, 9.948], [4.438, 0.27, 11.075], [7.812, 11.045, 2.914], [7.766, 4.1, 1.354], [3.624, 5.909, 1.486], [6.925, 3.515, 10.227], [0.785, 1.314, 4.87], [8.166, 2.165, 3.354], [7.718, 5.081, 8.057], [5.185, 3.51, 0.967], [9.501, 8.753, 1.252], [3.831, 2.136, 9.244], [4.246, 8.234, 2.764], [1.821, 9.811, 3.501], [6.269, 8.55, 9.463], [10.011, 8.404, 6.349], [5.896, 1.336, 7.457], [2.164, 3.364, 4.276], [5.771, 9.723, 4.251], [1.195, 6.763, 10.612], [3.571, 8.78, 5.3], [8.798, 8.532, 8.602], [1.459, 10.34, 6.081], [11.304, 2.952, 0.314], [8.621, 2.514, 5.804], [2.181, 8.357, 8.697], [7.506, 10.05, 0.278], [6.085, 2.951, 4.753], [7.114, 8.564, 2.394], [5.498, 6.949, 4.693], [5.866, 5.919, 9.916], [7.1, 10.355, 7.693], [3.231, 1.071, 3.564], [0.92, 1.829, 2.426], [10.307, 0.447, 6.402], [0.692, 9.397, 10.927], [1.446, 3.828, 6.725], [10.3, 8.3, 3.762]], "Si": [[1.448, 6.931, 8.978], [10.864, 2.418, 1.761], [3.325, 0.877, 10.102], [1.178, 8.02, 0.328], [0.743, 2.05, 10.495], [0.631, 0.399, 6.205], [6.204, 7.363, 10.555], [7.645, 3.049, 4.587], [6.993, 0.535, 8.337], [8.197, 1.13, 2.169], [1.863, 1.816, 3.755], [7.906, 8.649, 0.978], [10.835, 7.63, 5.152], [3.902, 7.456, 1.372], [0.798, 2.78, 7.792], [6.595, 4.646, 9.057], [2.81, 3.758, 5.784], [1.98, 9.233, 4.935], [6.532, 10.018, 2.823], [6.681, 3.262, 0.523], [10.323, 8.422, 7.946], [7.2, 8.791, 8.137], [10.233, 7.68, 2.27], [4.816, 8.315, 4.288], [9.439, 1.711, 6.964]], "Sr": [[2.96, 10.771, 1.696], [7.94, 6.284, 5.991], [4.783, 4.78, 3.348], [9.654, 10.583, 10.389], [4.215, 6.797, 7.12], [5.017, 0.784, 5.138], [3.464, 4.485, 10.591], [10.903, 3.944, 5.003]]}}, "structure_relaxed_by_dft": {"cubic_cell_side_angstrom": 11.293, "positions_angstrom": {"Al": [[4.703, 2.587, 7.813], [6.138, 11.292, 0.166], [8.864, 4.715, 2.493], [1.367, 9.797, 9.259]], "O": [[10.501, 2.858, 7.42], [1.126, 7.862, 5.295], [7.103, 1.55, 0.961], [1.136, 3.157, 9.309], [2.585, 11.002, 9.285], [2.445, 5.751, 8.556], [9.713, 1.212, 1.576], [8.47, 1.212, 8.129], [10.356, 6.115, 5.241], [8.162, 4.53, 4.161], [3.569, 5.113, 5.534], [5.509, 10.731, 1.838], [5.079, 7.783, 0.305], [1.275, 1.271, 7.408], [9.37, 6.33, 2.279], [7.615, 7.342, 0.038], [6.572, 7.861, 7.008], [2.689, 8.376, 0.796], [6.784, 0.477, 9.884], [11.177, 7.091, 8.336], [5.221, 4.181, 8.242], [0.404, 7.514, 1.653], [10.295, 3.651, 2.635], [11.071, 9.75, 8.437], [2.2, 1.581, 11.115], [3.69, 2.542, 6.366], [11.178, 0.878, 9.93], [4.436, 0.257, 11.061], [7.818, 11.014, 2.907], [7.749, 4.094, 1.355], [3.618, 5.897, 1.475], [6.908, 3.514, 10.206], [0.801, 1.305, 4.869], [8.13, 2.147, 3.362], [7.709, 5.084, 8.035], [5.167, 3.486, 0.965], [9.498, 8.749, 1.241], [3.831, 2.13, 9.228], [4.25, 8.215, 2.765], [1.841, 9.801, 3.502], [6.255, 8.55, 9.447], [10.002, 8.415, 6.334], [5.892, 1.35, 7.444], [2.151, 3.371, 4.268], [5.778, 9.696, 4.256], [1.196, 6.75, 10.596], [3.577, 8.747, 5.301], [8.777, 8.526, 8.589], [1.47, 10.313, 6.086], [11.289, 2.96, 0.314], [8.608, 2.512, 5.805], [2.17, 8.34, 8.678], [7.489, 10.031, 0.276], [6.059, 2.948, 4.766], [7.113, 8.538, 2.387], [5.519, 6.921, 4.678], [5.852, 5.917, 9.896], [7.083, 10.351, 7.67], [3.244, 1.082, 3.557], [0.921, 1.823, 2.421], [10.294, 0.438, 6.392], [0.688, 9.381, 10.906], [1.441, 3.827, 6.713], [10.293, 8.312, 3.754]], "Si": [[1.436, 6.911, 8.959], [10.85, 2.421, 1.762], [3.326, 0.87, 10.086], [1.176, 8.006, 0.329], [0.745, 2.054, 10.487], [0.635, 0.387, 6.202], [6.197, 7.36, 10.535], [7.623, 3.041, 4.591], [6.983, 0.542, 8.33], [8.188, 1.122, 2.169], [1.866, 1.819, 3.75], [7.904, 8.633, 0.969], [10.816, 7.628, 5.141], [3.901, 7.447, 1.371], [0.808, 2.775, 7.785], [6.583, 4.648, 9.036], [2.804, 3.768, 5.771], [1.989, 9.211, 4.937], [6.533, 9.995, 2.824], [6.668, 3.25, 0.52], [10.302, 8.419, 7.933], [7.182, 8.79, 8.119], [10.22, 7.675, 2.268], [4.824, 8.29, 4.288], [9.429, 1.704, 6.96]], "Sr": [[2.96, 10.775, 1.697], [7.899, 6.286, 5.951], [4.789, 4.769, 3.334], [9.632, 10.586, 10.367], [4.211, 6.787, 7.137], [5.001, 0.766, 5.139], [3.463, 4.471, 10.584], [10.869, 3.941, 5.014]]}}, "run_times": ["melt and quench on the learned potential PET-MAD-S 1.6 (with VASP's single points, to correct its pressure), 6 runs (96 to 101 atoms): 5,973 to 8,801 s each on 4 vCPUs (AMD EPYC).", "r²SCAN+rVV10 relaxation in VASP, 6 runs (96 to 101 atoms): 318 to 722 s each on 16 vCPUs (AMD EPYC, Intel Xeon).", "r²SCAN response to a field in VASP, 4 runs (96 to 101 atoms): 1,584 to 2,069 s each on 16 vCPUs (AMD EPYC).", "r²SCAN response to a field in VASP (again, by damped steps, as the Born charges had missed their sum rule), 2 runs (96 atoms): 2,447 to 2,453 s each on 16 vCPUs (AMD EPYC).", "r²SCAN+rVV10 force constants in VASP, 4 runs (96 to 101 atoms): 578 to 661 s each on 16 vCPUs (AMD EPYC, Intel Xeon).", "r²SCAN+rVV10 elastic constants in VASP, 5 runs (96 to 101 atoms): 639 to 1,268 s each on 16 vCPUs (AMD EPYC, Intel Xeon).", "HSE06 levels in VASP, 4 runs (96 to 101 atoms): 165 to 235 s each on 16 vCPUs (AMD EPYC, Intel Xeon).", "r²SCAN optical spectrum in VASP, 4 runs (96 to 101 atoms): 678 to 702 s each on 16 vCPUs (AMD EPYC).", "r²SCAN+rVV10 elastic constants in VASP, with no result: 1,467 s on 16 vCPUs (AMD EPYC)."]}